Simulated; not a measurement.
{"formula": "Mn3Co", "space_group": "P-1", "property": "plasma frequency and Fermi velocity", "method": {"name": "r²SCAN", "program": "The DFT code and BoltzTraP2 26.3.1", "known_error": "In our tests on 28 metals, its plasma frequencies missed the measured ones by 13% in the median and were mostly too high, most of all in the magnets Fe and FeSn, at 1.7 and 2.6 times the measured."}, "notes": ["BoltzTraP2 interpolated the bands from 2706 irreducible k-points. The sums over the Fermi surface are at 300 K, without spin–orbit coupling. The plasma frequency is Drude's, unscreened. All electrons are taken to have one mean free path λ, which isn't calculated. Correlations that make electrons heavier are left out.", "These are the figures of the magnetic order that is given, and can change much with that order.", "The remaining notes are on the crystal's structure and ground state.", "r²SCAN puts the magnetic metals Cr, Fe and Co too low in energy beside many of their compounds, so one that has been made can seem unstable, most of all where that element is among its competing phases.", "r²SCAN can give a metal moments that are too large, or that the real one lacks, and can choose the wrong order.", "r²SCAN's large moments on Mn made several metals' volumes over 5% too large in our tests."], "caution": "The crystal's structure or ground state is in some doubt; see the notes after the results.", "values": {"plasma_frequency_eV": 1.91, "rms_fermi_velocity_1e5_m_per_s": 1.86, "resistivity_times_mean_free_path_1e-16_ohm_m2": 26.8, "lowest_plasma_frequency_eV": 1.32, "highest_plasma_frequency_eV": 2.68, "resistivity_times_mean_free_path_along_best_axis_1e-16_ohm_m2": 14.3, "resistivity_times_mean_free_path_along_worst_axis_1e-16_ohm_m2": 52.2}, "structure": {"cell": {"a": 5.133, "b": 5.135, "c": 6.533, "alpha": 100.81, "beta": 93.08, "gamma": 111.86}, "sites": [["Mn", "1a", 0, 0, 0], ["Mn", "1c", 0, 0.5, 0], ["Mn", "1d", 0.5, 0, 0], ["Mn", "2i", 0.1632, 0.1756, 0.6665], ["Mn", "2i", 0.3392, 0.8253, 0.3345], ["Mn", "2i", 0.3423, 0.332, 0.33], ["Co", "1e", 0.5, 0.5, 0], ["Co", "2i", 0.1626, 0.6703, 0.6675]], "relaxed_in": "r²SCAN", "starting_structure": "a calculated one from the Open Quantum Materials Database"}, "ground_state": {"method": "r²SCAN", "program": "dft", "energy_above_hull_meV_per_atom": 96, "magnetic_order": "antiferromagnetic"}, "notes_on_the_results": {"notes": ["The plasma frequency is 2.68 eV along [110], 1.42 at 11° from [1−1−1] and 1.32 at 12° from [1−11], with a root mean square of 1.91. On their own k-mesh, these sums have 0.53 states per eV and atom at the Fermi level.", "The resistivity times λ is 14.3 × 10⁻¹⁶ Ω m² along [110], 43.5 at 11° from [011] and 52.2 at 7° from [1−11], with a harmonic mean of 26.8.", "The remaining notes are on the crystal's structure and ground state.", "The crystal's relaxation moved far from the starting structure.", "The crystal's relaxation began in space group P1 with 12 atoms in the primitive cell, and ended within 0.03 Å of the higher symmetry of space group P-1.", "Another structure of this formula, one from the Materials Project in space group Cmcm, lies 32 meV per atom below the crystal."]}, "run_times": {"this_property": ["r²SCAN single point with band energies, 25 runs (24 atoms, 320 k-points, spin-polarised): from 1.7 min (bands at 122 k-points) to 2.9 min (bands at 225 k-points) on 16 vCPUs (AMD EPYC), summing to 59 min.", "BoltzTraP2, band interpolation and Boltzmann transport, 4 runs (24 atoms): from 9 s (26 bands, 122 irreducible k-points) to 63 s (28 bands, 2,706 irreducible k-points) on 4 vCPUs (AMD EPYC), summing to 96 s.", "Together these used 16 vCPU-hours."]}}